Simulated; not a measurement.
{"formula": "MgAl2O4", "space_group": "Fd-3m", "property": "sound speeds, the Debye temperature, and rough estimates of the thermal conductivity", "method": {"name": "Christoffel's equation for sound, starting from the crystal as relaxed in LAK", "program": "VASP 6.6.1", "run_in": "LAK", "by_quantity": ["Debye temperature, longitudinal speed of sound, transverse speed of sound: LAK, from the elastic constants"], "in_general": "The elastic constants, from strained cells in the ground state's own method, give the speeds and the Debye temperature. Cahill's model gives the conductivity of a glass, and Slack's formula a rough one for the crystal, with no scattering calculated and the anharmonicity guessed from Poisson's ratio. In our test on 51 measured crystals, with r²SCAN's elastic constants, Slack's was typically off by a factor of 2.6, either way. The ground state's own program gives the stresses. Our own scripts fit the elastic constants to them, and apply the published formulas."}, "structure": {"origin_choice": 2, "cell": {"a": 8.101}, "sites": [["Mg", "8a", 0.125, 0.125, 0.125], ["Al", "16d", 0.5, 0.5, 0.5], ["O", "32e", 0.2635, 0.2635, 0.2635]], "relaxed_in": "LAK", "starting_structure": "a measured one from the Crystallography Open Database"}, "values": {"longitudinal_sound_speed_of_a_polycrystal_in_km/s": 9.94, "shear_sound_speed_of_a_polycrystal_in_km/s": 5.6, "Debye_mean_of_the_sound_speeds_in_km/s": 6.14, "highest_sound_speed_in_any_direction_in_km/s": 10.8, "lowest_sound_speed_in_any_direction_in_km/s": 4.29, "acoustic_impedance_of_a_polycrystal_in_MRayl": 35.4, "Debye_temperature_from_the_elastic_constants_in_K": 863, "least_lattice_thermal_conductivity_at_300_K_by_Cahill's_model_in_W/(m_K)": 1.67, "lattice_thermal_conductivity_at_300_K_by_Slack's_formula_in_W/(m_K)": 19.9}, "notes_on_the_results": {"notes": ["Sound, from the elastic constants by VASP's LAK: in a polycrystal 9.94 km/s lengthwise and 5.60 in shear, from a bulk modulus of 203 GPa, a shear modulus of 111 GPa and a density of 3.56 g/cm³. Its acoustic impedance is 35.4 MRayl.", "The three waves' speeds in km/s are 9.04, 6.69 and 6.69 along a. Over all directions they range from 4.29 to 10.80.", "Debye temperature: 863 K, from a mean speed of 6.14 km/s, which is over the single crystal's directions and weights the slowest waves most.", "Cahill's model gives 1.67 W/(m K) at 300 K for the conductivity that its lattice would have as a glass, which is roughly the least that it could have.", "Slack's formula gives 20 W/(m K) at 300 K, for 14 atoms in the primitive cell and a Grüneisen parameter of 1.59, which is only guessed from Poisson's ratio, 0.27. No scattering of phonons was calculated."]}, "run_times": {"this_calculation": ["The learned potential PET-OMat, finite-difference Hessian to precondition DFT's relaxation, 2 runs (14 atoms): 9 to 10 s each on 4 vCPUs (AMD EPYC).", "VASP, LAK relaxation in a fixed cell for the elastic constants, 2 runs (14 atoms, 5×5×5 k-mesh, 3 steps): 1.7 to 2.3 min each on 16 vCPUs (AMD EPYC).", "Together these used 64 vCPU-minutes."]}}